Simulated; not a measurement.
{"title": "A matched pair for the selective deposition of HfO₂: Hf(NMe₂)₄, with SiMe₃(NMe₂) as the inhibitor, on oxidised Ru and on HfO₂", "precursor": "Hf(NMe₂)₄ [tetrakis(dimethylamido)hafnium]", "inhibitor": "SiMe₃(NMe₂) [(dimethylamino)trimethylsilane]", "co-reactant": "H₂O [water]", "series": ["Selective deposition: Hf(NMe₂)₄ [tetrakis(dimethylamido)hafnium], after SiMe₃(NMe₂) [(dimethylamino)trimethylsilane], on two surfaces. The first is each member in turn, and the second is amorphous HfO₂ with 6.7 OH per nm²", "Selective deposition: Hf(NMe₂)₄ [tetrakis(dimethylamido)hafnium], after each inhibitor, on two surfaces. The first is a disordered RuO₂ layer on Ru(0001), with 3.8 OH per nm² (a model of ruthenium's native oxide), and the second is amorphous HfO₂ with 6.7 OH per nm²"], "method": "Plane-wave PAW DFT, on periodic slabs. Learned potentials quenched any glass and proposed the poses and paths, and r²SCAN+rVV10 refined the lowest, so it gives the structures, bond lengths and charges. The other functionals' energies are single points on those structures, with hybrids only where the slab has a gap. A lower pose or path may exist, and only a few sorts of first reaction were searched. On a layer those were up to three sorts at what is left of the surface, and one attack on the inhibitor.", "known_errors": "Such calculations failed our test of whether they predict a measured selectivity. A kinetic rule, which we fixed beforehand, turned their energies into a call of growth on one surface, on the other, or with no selectivity. It was right for 22 of 50 published cases (44%), where always saying “no selectivity” is right for 25. Of the 25 selective cases it got 6 and had 3 backwards, and it called 9 of the other 25 selective. Where all the functionals agreed it was right for 19 of 38. On 24 further cases it got 11, as does that same guess. This tests the slabs, the energies and that rule together, and says nothing of any one energy's accuracy. The simpler comparisons of rates that are given here weren't tested themselves, and neither they nor the methods' agreement should be read as a forecast of whether or where a film grows. Each surface is one small, ideal patch, which is taken to stay as it is. A rate is that of the most reactive site that was found, however scarce, so a face with few such sites can seem as reactive as one with many. Steps, grain boundaries, dirt, later reactions, the precursor's decomposition in the gas and the growth of nuclei are left out, so a ratio of first steps' rates isn't a film's selectivity. This method's transition states missed our check against measurements: r²SCAN+rVV10 put 18 of 19, mostly of small molecules on silicon and metals, lower against the gas than experiments do, and was off by 0.38 eV on average (76% of their mean size, or 3.7 decades in a rate at 250 °C), and rev-vdW-DF2 by 0.30 eV (59%). A second check judged r²SCAN+rVV10's mean errors by pass marks that we fixed beforehand. Its measurements are mostly of small molecules, and its desorptions mostly of weakly bound ones, near 200 K. The 55 free-energy barriers to desorption from metals were 22% off, mostly too high, which passes, but is no better than guessing one value for all (rev-vdW-DF2 was 30% off, mostly too low, and misses). Without Au and Ag r²SCAN+rVV10's error is 32%, which would miss. The 31 on bare oxides and graphite were 18% off, which passes (rev-vdW-DF2 was 29% off, and misses). The 20 prefactors of desorption were 1.5 decades off, mostly too high, which only just passes, but is no better than guessing one value for all. The 16 free-energy barriers to a first reaction on metals were 26% off, mostly too low, which misses (rev-vdW-DF2 was 26% off, mostly too low, and misses). The 14 free-energy barriers to a layer's decomposition on metals were 51% off, mostly too high, which misses, and is no better than guessing one value for all (rev-vdW-DF2 was 50% off, and misses). The worst was four times too high, in a perfect layer that left its fragments no free site, and 3 more layers gave no value. The 10 chances that a precursor reacts at a collision were 4.2 decades off, too high in 8, which misses, and is no better than guessing one value for all (rev-vdW-DF2 was 4.0 decades off, too high in 8, and misses). About half of those references are our estimates from the dose that saturates a face, whereas the calculation is for its best site. The 12 chances that H₂ or CH₄ reacts at a collision with a metal were 1.6 decades off, too high in 12, which passes (rev-vdW-DF2 was 1.0 decades off, too high in 10, and passes). The 43 full layers' densities were 27% off, which misses. On metals the outcome was right for 42 of 43 molecules that react on heating, and 18 of 27 that leave whole, which misses. Another 5 of its slowest cases hadn't ended. No rate was checked for a precursor of Mo, Ru or Hf, on a native oxide, or for any precursor on a layer.", "definitions": "Energies are electronic ones, in eV, with no zero-point term. A binding energy, a top and a reaction energy count from the surface and the molecule apart, and are negative where they lie lower. A reaction's top is its highest saddle, or what stands in for one, and its products may lie higher still. Its barrier is that top above the whole molecule's bound state, as it's given. No barrier was searched between that state and the gas or a path's start, so the desorption barrier is taken as the binding's size. A reaction's values are those of the site where its path was followed, and its product may lie lower at another. A table of the fastest reaction's rates takes each method's own fastest at each temperature. But on a layer each reaction's way in from the gas was followed too, and gives the top where it's the harder step. A layer's loss counts from the intact layer, with any co-reactant apart. It's that of one of the better-held molecules, so a weaker one may go sooner, and the last ones later. A method that has no value for it is given r²SCAN+rVV10's in the fates. Those and the uptakes are a freshly dosed layer's, before any co-reactant. A star marks what is bound to the surface, and ·H a molecule or ligand that has taken up a hydrogen.", "rates": {"about": "Rates are by transition-state theory, from each named method's energies on r²SCAN+rVV10's structures, with a value for each temperature. The spread is the range of the methods' logarithms. rev-vdW-DF2 and optB88-vdW are close kin, so their agreement shows little. Gases are ideal, with their translation, rigid rotation, symmetry number and spin. Calculated vibrations are r²SCAN+rVV10's harmonic ones, of the whole molecule and of the surface's light atoms that it engages. A small imaginary one counts as real, and any under 50 cm⁻¹ is raised to that. Estimated vibrations come from a rule of ours, which turns a gas's rigid motions into soft vibrations and is fitted to calculated ones, so their prefactors are only typical ones. On 919 calculated states, most of them outside that fit, it misses the free energy's thermal part by 12% on average (about 13-fold in a rate at 280 °C), and by far more with bulky ligands, so it's shifted to match a like calculated state where there is one. For a bulky precursor that is bonded or reacting on an insulator's layer, that shift instead comes from fits of ours to how tightly its structure is held, made on about 4,000 calculated states. With each face left out in turn, they miss those states' thermal part by 5% on average (about threefold in a rate at 250 °C). They're less sure in the most crowded states, and at a top that is no saddle. On a conductor's layer the same fits are used, and are less sure, since they were made on insulators. They're corrected there by half of their mean miss on the clean face, for that precursor or else for others. Every site is taken to cover 0.2 nm², to match the calculated one, to ignore its neighbours and to trap each molecule that strikes it while it's empty. Desorption follows from that by detailed balance. “At once” marks a constant over kT/h, about 10¹³ s⁻¹, where this theory fails and no spread is given. A reaction's rate is how fast an unreacted site is converted for good, if that were its only reaction. A product can fall back until its by-product leaves, or until a further step uses it up, which is assumed to take a second. Only the time that a site spends unreacted is counted, so a rate can exceed that step's. A layer's group that leaves as a molecule counts as lost only once it's in the gas. The rate includes the wait for a molecule, so it can't exceed the collisions, and methods that all reach that limit may still differ on the barrier. Tunnelling, other conformers and a weakly bound molecule's free gliding are left out, so the spread isn't the whole error. These are single steps on an ideal face, and not rates of growth.", "celsius": [150, 250, 350], "pressures_Pa": {"precursor": 10, "inhibitor": 100, "co-reactant": 100}}, "surfaces": {"oxidised Ru": {"is": "a disordered RuO₂ layer on Ru(0001), with 3.8 OH per nm² (a model of ruthenium's native oxide)", "note": "This is one patch of 1.6 nm², whose sites differ from each other and from other patches', and it has many forms of much the same energy. Its thickness and oxygen content were set, and not calculated. In r²SCAN+rVV10 some of its Ru have weak moments, which weren't checked against a measurement.", "work_function_eV": {"r²SCAN+rVV10": 5.54}}, "HfO₂": {"is": "amorphous HfO₂ with 6.7 OH per nm²", "note": "This is one patch of 1.2 nm² of one glass, whose sites differ from each other and from other patches'.", "slab's_band_edges_from_the_vacuum_eV": {"r²SCAN+rVV10": {"highest_filled": -5.69, "lowest_empty": -1.4}, "HSE06-D3(BJ)": {"highest_filled": -6.39, "lowest_empty": -1.07}}}}, "precursor_on_the_clean_surfaces": {"oxidised Ru": {"cell": "1.57 nm², 132 atoms before the gas, 1×1 k-points and 540 eV", "doubts": ["Some of these results are doubtful; see the notes after them."], "whole_molecule": {"held_by": "1 bond between its Hf and the face's O, 2 bonds between its N and the face's Ru and 1 hydrogen bond between its N and the face's H", "shortest_distances_Å": {"its Hf to the face's O": 2.12, "its N to the face's Ru": 2.06, "its N to the face's H": 2.29}, "its_most_stretched_bond": "Hf–N, by 11%", "bader_charge_of_the_bound_molecule_e": 0.63, "binding_energy_eV": {"r²SCAN+rVV10": -3.82, "rev-vdW-DF2": -3.02, "optB88-vdW": -3.39, "spread": "0.80 eV (21%)"}, "vibrations": "calculated", "desorption": {"log10_rate_constant_per_second": {"r²SCAN+rVV10": [-20.9, -12.5, -6.9], "rev-vdW-DF2": [-11.3, -4.8, -0.4], "optB88-vdW": [-15.7, -8.4, -3.4], "spread": [9.6, 7.7, 6.5]}}}, "fastest_reaction_by_r²SCAN+rVV10_at_250_C": {"equation": "O–H* + Hf(NMe₂)₄ → O–Hf(NMe₂)₃* + HNMe₂", "sort": "exchange of its NMe₂ with the face's O–H", "lengths_at_its_top_Å": {"O–H, parting": 2.15, "H–N, forming": 1.02, "Hf–O, forming": 2.83}, "vibrations": "calculated"}, "other_reactions": [{"equation": "Hf(NMe₂)₄ → C₈H₂₃HfN₄* + H*, by C–H scission (one of its paths)", "doubts": ["Some of these results are doubtful; see the notes after them."], "r²SCAN+rVV10": {"reaction_energy_eV": -3.46}, "notes_on_the_results": {"doubts": ["At 250 °C its product mostly falls back.", "Its reaction energy is that of a lower form of the product, to which no way was calculated."]}}, {"equation": "Hf(NMe₂)₄ → C₈H₂₃HfN₄* + H*, by C–H scission (one of its paths)", "r²SCAN+rVV10": {"reaction_energy_eV": -4.07}}], "notes_on_the_results": {"doubts": ["The face has rearranged under the bound molecule, in that 1 of its Ru–O bonds parted. The binding includes that, and no barrier to it was searched for.", "In r²SCAN+rVV10 the sizes of the face's moments grow by 3 μB in all under the bound molecule, and the binding includes that change.", "The single point of the bound molecule has a force of 0.17 eV/Å, where the run that made its structure had 0.02."]}}, "HfO₂": {"cell": "1.19 nm², 105 atoms before the gas, 1×1 k-points and 540 eV", "doubts": ["Some of these results are doubtful; see the notes after them."], "whole_molecule": {"held_by": "1 bond between its Hf and the face's O, 1 bond between its N and the face's Hf and 1 hydrogen bond between its N and the face's H", "shortest_distances_Å": {"its Hf to the face's O": 2.13, "its N to the face's Hf": 2.33, "its N to the face's H": 1.88}, "its_most_stretched_bond": "Hf–N, by 11%", "bader_charge_of_the_bound_molecule_e": 0.07, "binding_energy_eV": {"r²SCAN+rVV10": -2.19, "rev-vdW-DF2": -1.83, "optB88-vdW": -2.14, "HSE06-D3(BJ)": -2.18, "ωB97M-V": -2.24, "spread": "0.41 eV (19%)"}, "vibrations": "calculated", "desorption": {"log10_rate_constant_per_second": {"r²SCAN+rVV10": [-2.5, 2.2, 5.5], "rev-vdW-DF2": [1.7, 5.7, 8.3], "optB88-vdW": [-1.9, 2.7, 5.9], "HSE06-D3(BJ)": [-2.4, 2.3, 5.5], "ωB97M-V": [-3.2, 1.7, 5.0], "spread": [4.9, 4.0, 3.3]}}}, "fastest_reaction_by_r²SCAN+rVV10_at_250_C": {"equation": "O–H* + Hf(NMe₂)₄ → O–Hf(NMe₂)₃* + HNMe₂", "doubts": ["Some of these results are doubtful; see the notes after them."], "sort": "exchange of its NMe₂ with the face's O–H", "lengths_at_its_top_Å": {"O–H, parting": 1.1, "H–N, forming": 1.5, "Hf–O, forming": 2.56}, "vibrations": "calculated and estimated", "notes_on_the_results": {"doubts": ["Another proposed path, which might be lower, came to nothing in DFT."]}}, "other_reactions": [{"equation": "Hf(NMe₂)₄ → HfC₈H₂₄N₄(H)*, with what it took from the face in brackets", "no_result": "DFT followed it, but its top, its product or its rate was unsound, so its values are left out. As calculated it wasn't clearly faster than those that are given, though it might be."}, {"equation": "Hf(NMe₂)₄ → Hf(NMe₂)₃* + NMe₂*", "no_result": "DFT followed it, but its top, its product or its rate was unsound, so its values are left out. As calculated it wasn't clearly faster than those that are given, though it might be."}], "notes_on_the_results": {"doubts": ["The face has rearranged under the bound molecule, in that 1 of its Hf–O bonds parted. The binding includes that, and no barrier to it was searched for."]}}}, "inhibitor_on_the_clean_surfaces": {"oxidised Ru": {"cell": "1.57 nm², 132 atoms before the gas, 1×1 k-points and 540 eV", "doubts": ["Some of these results are doubtful; see the notes after them."], "whole_molecule": {"held_by": "1 bond between its N and the face's Ru", "shortest_distances_Å": {"its N to the face's Ru": 2.16}, "its_most_stretched_bond": "Si–N, by 7%", "bader_charge_of_the_bound_molecule_e": 0.31, "binding_energy_eV": {"r²SCAN+rVV10": -1.6, "rev-vdW-DF2": -1.3, "optB88-vdW": -1.5, "spread": "0.30 eV (19%)"}, "vibrations": "calculated", "desorption": {"log10_prefactor_per_second_at_250_C": 19.8, "log10_rate_constant_per_second": {"r²SCAN+rVV10": [2.5, 5.8, 8.0], "rev-vdW-DF2": [6.0, 8.7, 10.4], "optB88-vdW": [3.7, 6.8, 8.8], "spread": [3.5, 2.9, 2.4]}}}, "fastest_reaction_by_r²SCAN+rVV10_at_250_C": {"equation": "O–H* + SiMe₃(NMe₂) → O–SiMe₃* + HNMe₂", "sort": "exchange of its NMe₂ with the face's O–H", "lengths_at_its_top_Å": {"O–H, parting": 0.97, "H–N, forming": 3.03, "Si–O, forming": 1.88}, "reaction_energy_with_the_by_product_in_the_gas_eV": {"r²SCAN+rVV10": -0.9, "rev-vdW-DF2": -0.78, "optB88-vdW": -0.87, "spread": "0.12 eV (13%)"}, "the_same_with_the_product_settled_to_a_lower_form_which_the_rates_do_not_use_eV": {"r²SCAN+rVV10": -1.12, "rev-vdW-DF2": -0.94, "optB88-vdW": -1.1, "spread": "0.18 eV (16%)"}, "desorption_barrier_of_the_by_product_eV": {"r²SCAN+rVV10": 1.59, "rev-vdW-DF2": 1.36, "optB88-vdW": 1.51, "spread": "0.23 eV (14%)"}, "vibrations": "calculated and estimated", "log10_prefactor_per_second_at_250_C": 14.9}, "other_reactions": [{"equation": "SiMe₃(NMe₂) → SiC₅H₁₅N(H)*, with what it took from the face in brackets", "r²SCAN+rVV10": {"reaction_energy_eV": -1.49}, "notes_on_the_results": {"doubts": ["No barrier was found.", "At 250 °C its product mostly falls back."]}}, {"equation": "SiMe₃(NMe₂) → C₅H₁₄NSi* + H*, by C–H scission", "r²SCAN+rVV10": {"reaction_energy_eV": -2.32}}], "notes_on_the_results": {"doubts": ["The face has rearranged under the bound molecule, in that 1 of its Ru–O bonds parted. The binding includes that, and no barrier to it was searched for.", "In r²SCAN+rVV10 the sizes of the face's moments grow by 3 μB in all under the bound molecule, and the binding includes that change."]}}, "HfO₂": {"cell": "1.19 nm², 105 atoms before the gas, 1×1 k-points and 540 eV", "whole_molecule": {"held_by": "1 bond between its N and the face's Hf", "shortest_distances_Å": {"its N to the face's Hf": 2.73}, "its_most_stretched_bond": "Si–N, by 4%", "bader_charge_of_the_bound_molecule_e": 0.02, "binding_energy_eV": {"r²SCAN+rVV10": -1.17, "rev-vdW-DF2": -0.89, "optB88-vdW": -1.18, "HSE06-D3(BJ)": -1.27, "ωB97M-V": -1.31, "spread": "0.42 eV (36%)"}, "vibrations": "calculated", "desorption": {"log10_prefactor_per_second_at_250_C": 19.3, "log10_rate_constant_per_second": {"r²SCAN+rVV10": [6.9, 9.3, 10.9], "rev-vdW-DF2": [10.4, 12.1, "at once"], "optB88-vdW": [6.9, 9.3, 10.9], "HSE06-D3(BJ)": [5.8, 8.4, 10.1], "ωB97M-V": [5.3, 8.0, 9.8], "spread": [5.1, 4.1, null]}}}, "fastest_reaction_by_r²SCAN+rVV10_at_250_C": {"equation": "O–H* + SiMe₃(NMe₂) → O–SiMe₃* + HNMe₂", "sort": "exchange of its NMe₂ with the face's O–H", "lengths_at_its_top_Å": {"O–H, parting": 1.67, "H–N, forming": 1.04, "Si–O, forming": 1.85}, "reaction_energy_with_the_by_product_in_the_gas_eV": {"r²SCAN+rVV10": -0.96, "rev-vdW-DF2": -0.85, "optB88-vdW": -0.94, "HSE06-D3(BJ)": -1.02, "ωB97M-V": -0.95, "spread": "0.17 eV (18%)"}, "desorption_barrier_of_the_by_product_eV": {"r²SCAN+rVV10": 0.95, "rev-vdW-DF2": 0.84, "optB88-vdW": 1.01, "HSE06-D3(BJ)": 0.97, "ωB97M-V": 0.93, "spread": "0.17 eV (18%)"}, "vibrations": "calculated", "log10_prefactor_per_second_at_250_C": 11.8}, "other_reactions": [{"equation": "SiMe₃(NMe₂) → SiMe₃* + NMe₂*, with further changes of bonds", "doubts": ["Some of these results are doubtful; see the notes after them."], "r²SCAN+rVV10": {"reaction_energy_eV": -1.41}, "notes_on_the_results": {"doubts": ["Bonds other than its own changed too, and the energies include that.", "Its reaction energy is that of a lower form of the product, to which no way was calculated."]}}]}}, "inhibitor_layers": {"oxidised Ru": {"form": "a layer of SiC₃H₉ from SiMe₃(NMe₂), held by Si–O bonds, in place of some of the face's H (SiMe₃(NMe₂) + H* → SiC₃H₉* + C₂H₇N)", "molecules_in_the_cell": 4, "molecules_per_nm2": 2.5, "height_Å": 3.3, "bonds_to_the_face": {"Si–O": {"for_each_molecule": 1.0, "mean_Å": 1.68}}, "share_of_the_face_hidden_from_above": 0.79, "widest_opening_from_above_Å": 2.2, "widest_opening_with_one_missing_Å": 6.3, "face's_protons_left_in_the_cell": {"O–H": 2}, "energy_of_adding_the_first_eV": {"r²SCAN+rVV10": -1.12, "rev-vdW-DF2": -0.94, "optB88-vdW": -1.1, "spread": "0.18 eV (16%)"}, "loss_by_heat": {"equation": "C₃H₉OSi* + H* → C₃H₁₀OSi", "doubts": ["Some of these results are doubtful; see the notes after them."], "note": "In r²SCAN+rVV10 its top is crossed far faster than this, and the rate is set by the escape of what leaves.", "reaction_energy_with_the_by_product_adsorbed_eV": {"r²SCAN+rVV10": 0.34, "rev-vdW-DF2": 0.22, "optB88-vdW": 0.23, "spread": "0.12 eV (35%)"}, "reaction_energy_with_the_by_product_in_the_gas_eV": {"r²SCAN+rVV10": 2.06, "rev-vdW-DF2": 1.59, "optB88-vdW": 1.88, "spread": "0.47 eV (23%)"}, "vibrations": "calculated", "log10_rate_per_molecule_per_second": {"r²SCAN+rVV10": [-4.1, 0.4, 3.4], "rev-vdW-DF2": [1.5, 4.9, 7.2], "optB88-vdW": [-1.9, 2.2, 4.9], "spread": [5.6, 4.5, 3.8]}, "notes_on_the_results": {"doubts": ["The step C₃H₉OSi* + H* → C₃H₁₀OSi uses up a cell's 2 remaining acidic H, so by itself it can take at most 2 of its 4 molecules, and only thins the layer.", "The layer is crowded, in that its weakest molecule gains 0.6 eV less than a lone one in r²SCAN+rVV10. Any one molecule's loss can relieve that, so a fast loss may only thin the layer."]}}, "loss_by_H₂O": {"equation": "C₃H₉OSi* + H₂O → C₃H₁₀OSi + OH*", "doubts": ["Some of these results are doubtful; see the notes after them."], "reaction_energy_with_the_by_product_in_the_gas_eV": {"r²SCAN+rVV10": 0.67, "rev-vdW-DF2": 0.57, "optB88-vdW": 0.78, "spread": "0.21 eV (31%)"}, "vibrations": "calculated", "log10_rate_per_molecule_per_second": {"r²SCAN+rVV10": [-1.8, -1.2, -0.8], "rev-vdW-DF2": [-3.3, -2.4, -1.8], "optB88-vdW": [-2.8, -2.0, -1.5], "spread": [1.5, 1.2, 1.0]}, "notes_on_the_results": {"doubts": ["A stretch of its way has no located saddle, and a higher one may lie there.", "The layer is crowded, in that its weakest molecule gains 0.6 eV less than a lone one in r²SCAN+rVV10. Any one molecule's loss can relieve that, so a fast loss may only thin the layer."]}}}, "HfO₂": {"height_Å": 3.5, "bonds_to_the_face": {"Si–O": {"for_each_molecule": 1.0, "mean_Å": 1.66}}, "share_of_the_face_hidden_from_above": 0.76, "widest_opening_from_above_Å": 3.5, "widest_opening_with_one_missing_Å": 5.1, "face's_protons_left_in_the_cell": {"O–H": 5}, "energy_of_adding_the_first_eV": {"r²SCAN+rVV10": -1.02, "rev-vdW-DF2": -0.89, "optB88-vdW": -1.01, "HSE06-D3(BJ)": -1.08, "ωB97M-V": -1.03, "spread": "0.19 eV (19%)"}, "loss_by_heat": {"equation": "C₃H₉OSi* + H* → C₃H₁₀OSi", "note": "In r²SCAN+rVV10 its top is crossed far faster than this, and the rate is set by the escape of what leaves.", "reaction_energy_with_the_by_product_adsorbed_eV": {"r²SCAN+rVV10": 0.79, "rev-vdW-DF2": 0.72, "optB88-vdW": 0.72, "HSE06-D3(BJ)": 0.78, "ωB97M-V": 0.82, "spread": "0.10 eV (13%)"}, "reaction_energy_with_the_by_product_in_the_gas_eV": {"r²SCAN+rVV10": 2.28, "rev-vdW-DF2": 2.02, "optB88-vdW": 2.25, "HSE06-D3(BJ)": 2.31, "ωB97M-V": 2.36, "spread": "0.34 eV (15%)"}, "vibrations": "calculated", "log10_rate_per_molecule_per_second": {"r²SCAN+rVV10": [-7.8, -2.8, 0.5], "rev-vdW-DF2": [-4.7, -0.3, 2.6], "optB88-vdW": [-7.4, 0.8], "HSE06-D3(BJ)": [-8.2, -3.1, 0.3], "ωB97M-V": [-8.7, -3.6, -0.1]}}, "loss_by_H₂O": {"equation": "C₃H₉OSi* + H₂O → C₃H₁₀OSi + OH*", "reaction_energy_with_the_by_product_in_the_gas_eV": {"r²SCAN+rVV10": 0.47, "rev-vdW-DF2": 0.45, "optB88-vdW": 0.6, "HSE06-D3(BJ)": 0.62, "ωB97M-V": 0.55, "spread": "0.17 eV (36%)"}, "vibrations": "calculated", "log10_rate_per_molecule_per_second": {"r²SCAN+rVV10": [0.6, 1.0, 1.1], "rev-vdW-DF2": [0.1, 0.3, 0.5], "optB88-vdW": [0.1, 0.5, 0.7], "HSE06-D3(BJ)": [-0.7, -0.3, 0.0], "ωB97M-V": [-0.4, 0.3, 0.5], "spread": [1.3, 1.3, 1.1]}}}}, "precursor_on_a_full_layer": {"oxidised Ru": {"note": "These take the layer as given, though r²SCAN+rVV10 doesn't show it to stay at 250 or 350 °C.", "cell": "1.57 nm², with 180 atoms in the slab and its layer, 1×1 k-points and a cutoff of 540 eV", "whole_molecule": {"held_by": "no bond or hydrogen bond, going by distances", "shortest_distances_Å": {"its Hf to an inhibitor's H": 3.21}, "height_of_its_Hf_above_the_undisturbed_layer's_highest_heavy_atom_Å": 2.9, "bader_charge_of_the_bound_molecule_e": 0.14, "binding_energy_eV": {"r²SCAN+rVV10": -0.72, "rev-vdW-DF2": -0.61, "optB88-vdW": -0.92, "spread": "0.31 eV (43%)"}, "vibrations": "estimated", "desorption": {"log10_rate_constant_per_second": {"r²SCAN+rVV10": [11.9, "at once", "at once"], "rev-vdW-DF2": ["at once", "at once", "at once"], "optB88-vdW": [9.5, 11.3, 12.6]}}}, "other_reactions": [{"equation": "Hf(NMe₂)₄ → C₈H₂₃HfN₄* + H*, by C–H scission", "doubts": ["Some of these results are doubtful; see the notes after them."], "r²SCAN+rVV10": {"reaction_energy_eV": -0.19}, "notes_on_the_results": {"doubts": ["At 250 °C its product mostly falls back.", "Other bonds changed too, or an inhibitor was pushed up, and the energies include that."]}}]}, "HfO₂": {"note": "These take the layer as given, though r²SCAN+rVV10 doesn't show it to stay at 350 °C.", "cell": "1.19 nm², with 141 atoms in the slab and its layer, 1×1 k-points and a cutoff of 540 eV", "not_searched": ["The clean face's reaction Hf(NMe₂)₄ → Hf(NMe₂)₃* + NMe₂* wasn't searched here."], "whole_molecule": {"held_by": "no bond or hydrogen bond, going by distances", "shortest_distances_Å": {"its N to an inhibitor's H": 2.48}, "height_of_its_Hf_above_the_undisturbed_layer's_highest_heavy_atom_Å": 0.6, "bader_charge_of_the_bound_molecule_e": 0.01, "binding_energy_eV": {"r²SCAN+rVV10": -0.94, "rev-vdW-DF2": -0.76, "optB88-vdW": -1.22, "HSE06-D3(BJ)": -1.06, "ωB97M-V": -1.1, "spread": "0.46 eV (49%)"}, "vibrations": "estimated", "desorption": {"log10_prefactor_per_second_at_250_C": 19.1, "log10_rate_constant_per_second": {"r²SCAN+rVV10": [9.2, 11.1, 12.4], "rev-vdW-DF2": [11.4, 12.9, "at once"], "optB88-vdW": [5.9, 8.5, 10.1], "HSE06-D3(BJ)": [7.8, 10.0, 11.4], "ωB97M-V": [7.3, 9.6, 11.1], "spread": [5.5, 4.4, null]}}}, "fastest_reaction_by_r²SCAN+rVV10_at_250_C": {"equation": "Hf(NMe₂)₄ → HfC₈H₂₄N₄(H)*, with what it took from the face in brackets", "doubts": ["Some of these results are doubtful; see the notes after them."], "sort": "a reaction in which the face's O–H bond parts", "lengths_at_its_top_Å": {"O–H, parting": 1.2, "N–H, forming": 1.34}, "reaction_energy_eV": {"r²SCAN+rVV10": -0.79, "rev-vdW-DF2": -0.58, "optB88-vdW": -1.09, "HSE06-D3(BJ)": -0.82, "ωB97M-V": -0.91, "spread": "0.51 eV (65%)"}, "vibrations": "calculated and estimated", "log10_prefactor_per_second_at_250_C": 10.8, "notes_on_the_results": {"doubts": ["By r²SCAN+rVV10 at 250 °C its product mostly falls back, so its rate rests on the assumed further step, and would be higher if that is quicker.", "Its product has a HfC₈H₂₅N₄ with no bond to the face or the layer. Whether that would stay wasn't calculated."]}}, "other_reactions": [{"equation": "O–H* + Hf(NMe₂)₄ → O–Hf(NMe₂)₃* + HNMe₂", "doubts": ["Some of these results are doubtful; see the notes after them."], "notes_on_the_results": {"doubts": ["The search drew one of the face's own O atoms 2.1 Å up in the products, and the energies include that. No barrier to that was calculated.", "Other bonds changed too, or an inhibitor was pushed up, and the energies include that."]}}, {"equation": "O–[C₃H₉Si]* + Hf(NMe₂)₄ → O–Hf(NMe₂)₃* + [C₃H₉Si]NMe₂, where the inhibitor's group is in square brackets", "doubts": ["Some of these results are doubtful; see the notes after them."], "notes_on_the_results": {"doubts": ["Its saddle wasn't followed down to the reactants and the products.", "Other bonds changed too, or an inhibitor was pushed up, and the energies include that."]}}]}}, "precursor_on_a_layer_with_one_molecule_missing": {"HfO₂": {"note": "These take the layer as given, though r²SCAN+rVV10 doesn't show it to stay at 350 °C.", "cell": "1.19 nm², with 129 atoms in the slab and its layer, 1×1 k-points and a cutoff of 540 eV", "not_searched": ["The clean face's reaction Hf(NMe₂)₄ → Hf(NMe₂)₃* + NMe₂* wasn't searched here."], "whole_molecule": {"held_by": "no bond or hydrogen bond, going by distances", "shortest_distances_Å": {"its H to the face's Hf": 2.69}, "height_of_its_Hf_above_the_undisturbed_layer's_highest_heavy_atom_Å": 0.2, "bader_charge_of_the_bound_molecule_e": 0.01, "binding_energy_eV": {"r²SCAN+rVV10": -1.04, "rev-vdW-DF2": -0.9, "optB88-vdW": -1.33, "HSE06-D3(BJ)": -1.25, "ωB97M-V": -1.15, "spread": "0.43 eV (41%)"}, "vibrations": "estimated", "desorption": {"log10_prefactor_per_second_at_250_C": 19.1, "log10_rate_constant_per_second": {"r²SCAN+rVV10": [8.1, 10.2, 11.6], "rev-vdW-DF2": [9.7, 11.5, 12.7], "optB88-vdW": [4.6, 7.4, 9.3], "HSE06-D3(BJ)": [5.6, 8.2, 9.9], "ωB97M-V": [6.8, 9.1, 10.7], "spread": [5.1, 4.1, 3.4]}}}, "other_reactions": [{"doubts": ["Its top is a structure with a sum of its reacting bonds' lengths held where, in DFT's own scan along that, the force on its spring changed sign.", "Some of these results are doubtful; see the notes after them."], "notes_on_the_results": {"doubts": ["Its top is a constrained structure, and no saddle.", "Other bonds changed too, or an inhibitor was pushed up, and the energies include that."]}}]}}, "comparison": {"about": "These are calculated steps on ideal slabs, and no forecast of whether or where a film grows, even where the methods agree. A rule that we built on such steps called 22 of 50 published cases of selective deposition rightly (44%), where always saying “no selectivity” gets 25. What follows comes from the same states as the rates above. The precursor's uptake is how often an empty site gains it for at least a second. Where the bound molecule stays that long, every collision is assumed to count, less any that a calculated saddle before that state turns back. Otherwise it's the collisions times the chance of its likeliest reaction that leaves its central atom there. It has a range where a product can fall back or carry that atom off, or where the whole molecule, if it ignored its neighbours, would fill most sites but leaves within a second, as the further step that uses that state up takes a second or no time. Where r²SCAN+rVV10 has a by-product leave within that second, its calculated exit is the further step, and gives no range. By our own criterion the inhibitor stays where a lone molecule takes the layer's form within 100 s at 100 Pa, and then can't return to the gas within a second. A form that loses an H to a metal, or an acidic one to a bare metallic nitride's N or a metal's adsorbed O (whose hop to the metal is assumed), stays instead unless it's over 0.2 eV uphill in free energy, with that H adsorbed or gone as H₂ at 0.1 Pa, and always where we lack the H's energy. The layer is then taken to be complete, unless heat removes one of its molecules, or takes one over the top of a scission on a metal (other than a β hydrogen's), within a second, which may only thin it, and the precursor then has no rate. Nor has it where a form that wouldn't last crosses such a top, or loses one of two fragments other than H, sooner than it returns to the gas. Otherwise, where no form stays the surface is taken to be clean, though a few molecules may still break there, and where only another form does, whose layer wasn't calculated, the precursor has no rate. A layer is full by our own cut-off on what a further molecule gains, and a missing molecule's site is as it was before the inhibitor came. Further bonds, cross-links and reactions of a molecule's leftover ligands are left out, and only a few sorts of loss were searched. A form that has given off a by-product is assumed not to return, though on a hydroxylated oxide it might, by taking a neighbouring OH's proton.", "the_inhibitor's_fate": {"oxidised Ru": {"r²SCAN+rVV10": ["stays", "is thinned by heat", "is thinned by heat"], "rev-vdW-DF2": ["is thinned by heat", "is thinned by heat", "is thinned by heat"], "optB88-vdW": ["stays", "is thinned by heat", "is thinned by heat"]}, "HfO₂": {"r²SCAN+rVV10": ["stays", "stays", "thins or decomposes"], "rev-vdW-DF2": ["stays", "stays", "thins or decomposes"], "optB88-vdW": ["stays", "stays", "thins or decomposes"], "HSE06-D3(BJ)": ["stays", "stays", "thins or decomposes"], "ωB97M-V": ["stays", "stays", "stays"]}}, "log10_of_the_precursor's_uptake_on_oxidised Ru_over_that_on_HfO₂": {"without the inhibitor": {"r²SCAN+rVV10": [0.0, 0.0, 0.0], "rev-vdW-DF2": [0.0, 0.0, 0.2], "optB88-vdW": [0.0, 0.0, 0.0], "spread": [0.0, 0.0, 0.2]}}, "at_250_C": {"the inhibitor": "By r²SCAN+rVV10, on oxidised Ru the inhibitor is thinned by heat, and on HfO₂ it stays. On oxidised Ru heat removes a better-held molecule of the layer in very roughly 10^0 s (C₃H₉OSi* + H* → C₃H₁₀OSi, +2.1 eV), but that uses up the acidic H, and so only thins it. What that leaves can differ from the calculated gap. On oxidised Ru H₂O removes a better-held molecule of the layer in very roughly 10^1 s (C₃H₉OSi* + H₂O → C₃H₁₀OSi + OH*, +0.7 eV), which may only thin it, as it's crowded. What that leaves can differ from the calculated gap. On HfO₂ heat removes a better-held molecule of the layer in about 10^3 s (C₃H₉OSi* + H* → C₃H₁₀OSi, +2.3 eV). What that leaves can differ from the calculated gap. On HfO₂ H₂O removes a better-held molecule of the layer in about 10^-1 s (C₃H₉OSi* + H₂O → C₃H₁₀OSi + OH*, +0.5 eV). What that leaves can differ from the calculated gap. On HfO₂ one more molecule would still lower the free energy, by about 0.8 eV, so a real layer is probably denser, and may block better. The film's own surface is like HfO₂, so in this model further doses of the inhibitor would fare on the film as they do there.", "without the inhibitor": "By r²SCAN+rVV10, on oxidised Ru the precursor binds by 3.8 eV and stays, and is assumed to be taken up at every collision, which is an upper limit, as any barrier on its way in is left out. On oxidised Ru the face has to rearrange to reach its bound state. On HfO₂ the precursor is taken up by reacting (O–H* + Hf(NMe₂)₄ → O–Hf(NMe₂)₃* + HNMe₂), at about 10^4 s⁻¹. Its calculated uptake is within tenfold on the two by all 3 methods. It's over 1 s⁻¹ on both by all 3 methods."}}, "run_times": {"about": "Measured hours of all the calculations that this pair draws on, most of which other records share. A card is a GPU.", "programs": ["dft", "dft", "PET-MAD-S 1.6.0", "PET-OMat-S 1.0.0", "dft-python", "dft-python", "simple-dftd3 1.7"], "r²SCAN+rVV10": {"core_hours": 5877.59, "card_hours": 3.1}, "rev-vdW-DF2": {"core_hours": 413.48}, "optB88-vdW": {"core_hours": 442.61}, "HSE06-D3(BJ)": {"core_hours": 12.44, "card_hours": 0.41}, "ωB97M-V": {"core_hours": 35.39, "card_hours": 0.89}, "searches, and other runs": {"core_hours": 2472.35, "card_hours": 0.39}}}